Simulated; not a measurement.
{"formula": "LiBr", "space_group": "Fm-3m", "property": "relaxed structure and ground state", "method": {"name": "SCAN", "program": "VASP 6.6.1", "in_general": "The crystal is relaxed with density functional theory in VASP, a plane-wave PAW code, using SCAN, a meta-GGA functional, with spin. DFT starts from a learned potential's guess (PET-MAD or PET-OMat) where that lies near the starting structure, and from the starting structure too where the guess goes far. A few collinear magnetic orders are tried wherever a moment survives, and the relaxation keeps the starting symmetry unless such an order lowers it. All this is at 0 K, for perfectly ordered crystals, without zero-point energy, spin–orbit coupling, a Hubbard U or long-range dispersion forces. VASP gives the energies, forces and stresses, and our own optimiser moves the atoms and the cell, with the stress corrected for the finite cutoff."}, "values": {"volume_Å3_per_atom": 20.41, "density_g_per_cm3": 3.53, "formation_energy_eV_per_atom": -1.736, "band_gap_eV": 5.89, "least_direct_gap_eV": 5.89, "magnetic_order": "none"}, "structure": {"cell": {"a": 5.465}, "sites": [["Li", "4a", 0, 0, 0], ["Br", "4b", 0.5, 0.5, 0.5]], "relaxed_in": "SCAN", "starting_structure": "a measured one from the Crystallography Open Database", "before_relaxation": {"space_group": "Fm-3m", "cell": {"a": 5.501}, "sites": [["Li", "4a", 0, 0, 0], ["Br", "4b", 0.5, 0.5, 0.5]]}}, "measured": ["Measured at an unlisted temperature: a = 5.501 Å (Wyckoff, Crystal Structures, volume 1, 1963; COD 9008664). The relaxed volume is 1.9% smaller."], "notes_on_the_results": {"notes": ["Relaxed LiBr: space group Fm-3m, 2 atoms in the primitive cell, 20.41 Å³ per atom, 3.53 g/cm³", "Neighbours: Li has 6 Br at 2.73 Å [LiBr₆ octahedron]. Br has 6 Li at 2.73 Å. The shortest Li–Li distance is 3.86 Å.", "Formation energy: −1.736 eV per atom, from bcc Li (space group Im-3m) and solid Br₂ (space group Cmce).", "Magnetism: no moments survive from a start with parallel spins.", "Band gap (SCAN): 5.89 eV, direct, at Γ. The valence bands are as high at a point near k = (0.11, 0.11, 0), to within 0.01 eV. Here k is in the reciprocal axes of the conventional cell."]}, "run_times": {"this_calculation": ["VASP, SCAN single point, 2 runs (2 atoms): 20 s (5×5×5 k-mesh, spin-polarised, light settings) and 20 s (8×8×8 k-mesh) on 4 vCPUs (Intel Xeon).", "The learned potential PET-OMat, finite-difference Hessian to precondition DFT's relaxation (2 atoms): 10 s on 4 vCPUs (AMD EPYC).", "VASP, SCAN relaxation (2 atoms, 5×5×5 k-mesh, 3 steps): 36 s on 4 vCPUs (Intel Xeon).", "VASP, SCAN single point with band energies (2 atoms, 6×6×6 k-mesh, bands at 77 k-points): 46 s on 4 vCPUs (Intel Xeon).", "Together these used 8.8 vCPU-minutes."]}}